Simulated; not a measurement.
{"formula": "Cs2PaUS6", "space_group": "Fm-3m", "property": "magnetic ground state among collinear orders", "method": {"name": "r²SCAN+rVV10", "program": "dft", "known_error": "On compounds of Ce, Yb and the actinides in our tests, it told rightly whether a magnet has a net moment or is an antiferromagnet in 29 of 41, and gave moments to 30 of 43 that have no magnetic order. Its competing phases and elements may have used any of our builds. Put on one zero, their energies agreed within 0.13 meV per atom in nine of ten, but about one magnetic run in fifty ended in another state."}, "notes": ["The moments are spins alone, and a site's is that within a sphere whose radius is about 0.4 of its atom's shortest bond.", "The values with spin–orbit coupling rest on a further run, with no atom moved and the spins started along c. All the others leave it out. A small change in an actinide's spin doesn't show that the coupling matters little.", "Few compounds of Pa have been made, so a missing competing phase is likelier than usual.", "A partly filled 5f shell has several states in r²SCAN, and a calculation can end in one that is up to 0.1 eV per atom above the lowest, with another gap and another ranking of the magnetic orders.", "The moments on uranium are the spins alone, without the orbital moment, which opposes the spin and is usually as large or larger. The real moments on uranium, and their order, may be quite different, or they may vanish.", "r²SCAN puts the filled 5f levels of uranium too high and the empty ones too low, so the real gap may be much wider than r²SCAN's.", "With spin–orbit coupling a gap in r²SCAN+rVV10 is usually too narrow, so it needn't be nearer the real one than the gap without."], "caution": "Some of these results are doubtful; see the notes after them.", "structure": {"cell": {"a": 10.488}, "sites": [["Cs", "8c", 0.25, 0.25, 0.25], ["Pa", "4a", 0, 0, 0], ["U", "4b", 0.5, 0.5, 0.5], ["S", "24e", 0.2509, 0, 0]], "relaxed_in": "r²SCAN+rVV10", "starting_structure": "a calculated one from the Alexandria database"}, "values": {"magnetic_order": "antiferromagnetic", "kind_of_order_is_decided_in_this_method": true, "net_moment_μB_per_formula_unit": 0.0, "site_moments_μB": {"U": [1.18, -1.18], "S": [0.04, -0.04]}, "with_spin_orbit": {"sizes_of_spin_moments_μB": {"U": 1.08}}, "without_it_on_the_same_k_points": {"sizes_of_spin_moments_μB": {"U": 1.18}}, "list_of_orders": [{"order": "the ground state's order (spins opposed in half of the U–U pairs at 7.42 Å)", "energy_meV_per_magnetic_atom": -2.9}, {"order": "spins opposed in 2/3 of the U–U pairs at 7.42 Å", "energy_meV_per_magnetic_atom": -0.7}, {"order": "parallel spins", "energy_meV_per_magnetic_atom": 0}, {"order": "no moments", "energy_meV_per_magnetic_atom": 797}]}, "ground_state": {"method": "r²SCAN+rVV10", "program": "dft", "energy_above_hull_meV_per_atom": 0}, "notes_on_the_results": {"notes": ["By their coarse meshes of k-points, the list's energies can be several meV off.", "Spins are opposed in half of the U–U pairs at 7.42 Å and in all at 10.49 Å. The spins form alternating (111) layers, 6.1 Å apart. With its spins parallel, the net moment is 1.00 μB per formula unit, which counts the spin outside the spheres too.", "This is the lowest state found from four collinear starts. The list's distances and energies, per U, are from rougher runs with fewer k-points, on the structure relaxed from parallel spins. With the full k-points, and relaxed only where that promised a gain, this state lies 2.0 meV per U below parallel spins. Relaxing this order promised next to no gain, so its structure is the one to which the parallel start relaxed. In the list, the state at +797 is a metal."]}}